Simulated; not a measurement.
{"formula": "Rb4MgH6", "space_group": "P4/mnc", "property": "band gap", "method": {"name": "HSE06, without phonons or spin–orbit coupling, but for the values that name the coupling", "program": "dft", "known_error": "In our tests on 150 semiconductors to which it gave 1 to 4 eV, HSE06 missed the measured gap by 0.3 eV on average, and was up to about 1 eV too narrow in ionic ones."}, "structure": {"cell": {"a": 7.756, "c": 8.21}, "sites": [["Rb", "8g", 0.1703, 0.6703, 0.25], ["Mg", "2a", 0, 0, 0], ["H", "4e", 0, 0, 0.2383], ["H", "8h", 0.0839, 0.2593, 0]], "relaxed_in": "r²SCAN", "starting_structure": "a calculated one from the Alexandria database"}, "values": {"band_gap_eV": 3.11, "gap_type": "indirect", "valence_top_at": "A", "conduction_bottom_at": "Γ", "least_direct_gap_eV": 3.18, "least_direct_gap_at": "Γ", "band_gap_with_spin_orbit_eV": 3.11}, "ground_state": {"method": "r²SCAN", "program": "dft", "energy_above_hull_meV_per_atom": 53, "band_gap_eV": 2.58, "magnetic_order": "none"}, "notes_on_the_results": {"notes": ["Spin–orbit coupling doesn't change the gap in r²SCAN on this structure, and so is taken not to change HSE06's."]}, "run_times": {"this_property": ["HSE06 single point with band energies (22 atoms, 3×3×3 k-mesh, bands at 6 k-points): 26 s on 16 vCPUs (Intel Xeon).", "r²SCAN+SOC single point with band energies (22 atoms, 3×3×3 k-mesh, with a search for the band edges over many further k-points): 10 s on 16 vCPUs (Intel Xeon).", "Together these used 9.6 vCPU-minutes.", "Of these, the runs added for a study of the band edges with spin–orbit coupling (methods run: r²SCAN+SOC) used 2.7 vCPU-minutes.", "A calculation may also rest on runs that weren't added for it."]}}